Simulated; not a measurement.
{"formula": "Hg6Ge2O7", "space_group": "C2/m", "property": "spin–orbit splittings at the band edges", "method": {"name": "r²SCAN with spin–orbit coupling", "program": "dft", "known_error": "In our tests on 11 semiconductors with no atom heavier than tellurium, r²SCAN's split-off energies were typically 5% under the measured ones (in Carrier and Wei, arXiv:cond-mat/0403409), while its gaps are usually too narrow, and its spin splittings have had only one test against measurement (Sakano et al., arXiv:1205.3005)."}, "notes": ["The bands, and so the gap, were made self-consistent with spin–orbit coupling, with no atom moved.", "The crystal has an inversion, which with time reversal keeps every level twofold, so no band's spins are split.", "Coordinates of k are in the reciprocal axes of the conventional cell.", "The remaining notes are on the crystal's structure and ground state.", "The gap in r²SCAN is typically 20 to 30% too narrow, by our tests."], "values": {"r²SCAN_gap_without_the_coupling_eV": 1.91, "r²SCAN_gap_with_the_coupling_eV": 1.94, "valence_top_at": "zone-boundary point k = (0.5, 0.5, 0)", "conduction_bottom_at": "near k = (0.92, 0, 0)", "valence_spin_splitting_meV": 0, "valence_spin_splitting_coefficient_α_eV_Å": 0, "conduction_spin_splitting_meV": 0, "conduction_spin_splitting_coefficient_α_eV_Å": 0}, "structure": {"cell": {"a": 12.056, "b": 7.873, "c": 6.137, "beta": 111}, "sites": [["Hg", "4i", 0.3867, 0, 0.9416], ["Hg", "8j", 0.1138, 0.2555, 0.578], ["Ge", "4i", 0.1535, 0, 0.1026], ["O", "2a", 0, 0, 0], ["O", "4i", 0.1993, 0, 0.859], ["O", "8j", 0.1997, 0.1848, 0.2695]], "relaxed_in": "r²SCAN", "starting_structure": "a calculated one from the Open Quantum Materials Database"}, "ground_state": {"method": "r²SCAN", "program": "dft", "energy_above_hull_meV_per_atom": 0, "magnetic_order": "none"}, "notes_on_the_results": {"notes": ["Without the coupling, neither edge is a threefold level that lies clear of the other bands, so no split-off energy is given."]}, "run_times": {"this_property": ["r²SCAN+SOC single point with band energies (15 atoms, 36 k-points, with a search for the band edges over many further k-points): 25 s on 16 vCPUs (Intel Xeon)."]}}